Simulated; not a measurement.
{"formula": "Cr2NiB2", "space_group": "P4/mbm", "property": "Bader charges", "method": {"name": "r²SCAN, with Bader's analysis of the density", "program": "our DFT code", "known_error": "In our tests on over 100 crystals, our DFT code's and VASP's mean charges of an element differed by 0.01 e in the median, and by about 0.3 e at most, in perchlorates, where our DFT code's match a calculation with all the electrons."}, "notes": ["A Bader charge is not an oxidation state: in a salt it's usually smaller, and in an alloy it also counts how the atoms share the space.", "Our own script averages the atoms' charges, and gives any maximum of the density on a bond between two like atoms of a non-metal or metalloid to those atoms.", "Electrons between the atoms, as in an electride, count as an atom's unless the density has a maximum there.", "The remaining notes are on the crystal's structure and ground state.", "r²SCAN puts the magnetic metals Cr, Fe and Co too low in energy beside many of their compounds, so one that has been made can seem unstable, most of all where that element is among its competing phases.", "r²SCAN can give a metal moments that are too large, or that the real one lacks, and can choose the wrong order."], "caution": "The crystal's structure or ground state is in some doubt; see the notes after the results.", "values": {"mean_charges_e": {"Cr": 0.97, "Ni": -0.3, "B": -0.82}, "mean_basin_volumes_Å3": {"Cr": 8.7, "Ni": 10.6, "B": 8.4}}, "structure": {"cell": {"a": 5.34, "c": 3.149}, "sites": [["Cr", "4g", 0.1745, 0.6745, 0], ["Ni", "2b", 0, 0, 0.5], ["B", "4h", 0.3834, 0.8834, 0.5]], "relaxed_in": "r²SCAN", "starting_structure": "a calculated one from the Alexandria database"}, "ground_state": {"method": "r²SCAN", "program": "our DFT code", "energy_above_hull_meV_per_atom": 17, "magnetic_order": "antiferromagnetic"}, "notes_on_the_results": {"notes": ["The remaining notes are on the crystal's structure and ground state.", "Another structure of this formula, one built by analogy with a form of W₂NiB₂, in space group Immm, lies 10 meV per atom below the crystal."]}, "run_times": {"this_property": ["Our DFT code, r²SCAN single point with Bader charges (20 atoms, 490 k-points, spin-polarised): 68 s on 16 vCPUs (Intel Xeon)."]}}